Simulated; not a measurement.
{"formula": "MgSn", "space_group": "Amm2", "property": "relaxed structure and formation energy", "method": {"name": "r²SCAN", "program": "dft", "known_error": "On alloys and other crystals with few anions or none in our tests, it missed measured formation enthalpies by 0.05 eV per atom and volumes by 1.5% on average. Its competing phases and elements may have used any of our builds. Put on one zero, their energies agreed within 0.13 meV per atom in nine of ten, but about one magnetic run in fifty ended in another state."}, "notes": ["A learned potential took the relaxation's first steps, and DFT finished it. No distortion of lower symmetry was looked for, except any that an order of spins or orbitals brings, so the crystal may be unstable against one.", "The values with spin–orbit coupling rest on a further run, with no atom moved. All the others leave it out.", "The hull is built from a list of measured and predicted phases of these elements, in the same method. Most of those were relaxed by a learned potential and then loosely by DFT, which in a few left the potential's cell as it was.", "The states at the Fermi level are averaged over about 0.1 eV.", "A label such as Mg1 counts that element's sites, in the structure's order.", "The formation energy is relative to hcp Mg and grey Sn.", "r²SCAN puts grey tin, the reference for Sn, about 0.1 eV per atom too far below white tin, the metal (against the real difference in Mehl et al., arXiv:2010.07168). So a metal's formation energy can be about 0.1 eV too high for each Sn atom, as our fit to measured intermetallics also finds, with a wide scatter. That changes its energy above the hull only where elemental Sn is a competing phase."], "values": {"formation_energy_eV_per_atom": -0.021, "energy_above_hull_meV_per_atom": 174, "cohesive_energy_eV_per_atom": 2.51, "band_gap_eV": 0.0, "states_at_fermi_level_per_eV_per_atom": 0.42, "unenhanced_sommerfeld_coefficient_mJ_per_K2_per_mol_of_atoms": 1.0, "density_g_per_cm3": 4.95, "volume_Å3_per_atom": 23.97, "magnetic_order": "none", "formation_energy_with_spin_orbit_eV_per_atom": -0.02, "band_gap_with_spin_orbit_eV": 0.0, "states_at_fermi_level_with_spin_orbit_per_eV_per_atom": 0.43, "dimensions_of_bonding": 3, "is_polar": true, "nearest_neighbours_Å": {"Mg–Sn": 3.04}, "neighbours": {"Mg1": "6 Sn (4 at 3.04 and 2 at 3.17 Å) and 6 Mg (4 at 3.26 and 2 at 3.34 Å)", "Mg2": "8 Sn (4 at 3.15, 2 at 3.31 and 2 at 3.61 Å) and 4 Mg (2 at 3.26 and 2 at 3.34 Å)", "Mg3": "8 Sn (4 at 3.04, 2 at 3.19 and 2 at 3.24 Å) and 4 Mg (2 at 3.26 and 2 at 3.34 Å)", "Sn1": "8 Mg (4 at 3.04, 2 at 3.17 and 2 at 3.61 Å) and 4 Sn (2 at 3.31 and 2 at 3.34 Å)", "Sn2": "8 Mg (4 at 3.04, 2 at 3.19 and 2 at 3.31 Å) and 4 Sn (2 at 3.34 and 2 at 3.61 Å)", "Sn3": "6 Mg (4 at 3.15 and 2 at 3.24 Å) and 6 Sn (2 at 3.31, 2 at 3.34 and 2 at 3.61 Å) [anticuboctahedron]"}, "lowest_mixture_of_other_formulas": [{"formula": "Mg2Sn", "space_group": "Fm-3m", "share_of_atoms": 0.75, "formation_energy_eV_per_atom": -0.26, "structure_is_from": "the Materials Project"}, {"formula": "Sn", "share_of_atoms": 0.25}], "energy_above_that_mixture_meV_per_atom": 174}, "structure": {"cell": {"a": 4.948, "b": 3.341, "c": 17.394}, "sites": [["Mg", "2a", 0, 0, 0], ["Mg", "2a", 0, 0, 0.3388], ["Mg", "2b", 0.5, 0, 0.122], ["Sn", "2a", 0, 0, 0.6547], ["Sn", "2b", 0.5, 0, 0.4656], ["Sn", "2b", 0.5, 0, 0.7815]], "relaxed_in": "r²SCAN", "before_relaxation": {"source": "a calculated one from the Alexandria database", "space_group": "Amm2", "cell": {"a": 5.019, "b": 3.269, "c": 17.886}, "sites": [["Mg", "2a", 0, 0, 0], ["Mg", "2a", 0, 0, 0.3366], ["Mg", "2b", 0.5, 0, 0.1171], ["Sn", "2a", 0, 0, 0.6548], ["Sn", "2b", 0.5, 0, 0.4587], ["Sn", "2b", 0.5, 0, 0.7819]]}}, "notes_on_the_results": {"notes": ["Another structure of this formula, one from the Materials Project in space group R-3m, lies 70 meV per atom below the crystal. That structure has a formation energy of −0.091 eV per atom and 24.1 Å³ per atom, and is listed with 2 atoms in its primitive cell. On its own mesh of k-points, that structure's gap is zero in r²SCAN.", "No moments survive from a start with parallel spins."]}, "run_times": {"relaxation_and_ground_state": ["The learned potential PET-MAD, first guess at the structure, which DFT may not use (6 atoms): 10 s on 4 vCPUs (AMD EPYC).", "r²SCAN single point, 3 runs (6 atoms): from 12 s (288 k-points, light settings) to 31 s (288 k-points, spin-polarised, light settings) on 4 vCPUs (Intel Xeon), summing to 61 s.", "r²SCAN relaxation, 2 runs (6 atoms): 14 s (336 k-points, 6 steps) and 34 s (560 k-points, 13 steps) on 16 vCPUs (Intel Xeon).", "r²SCAN single point with band energies (6 atoms, 336 k-points, bands at 281 k-points): 16 s on 16 vCPUs (Intel Xeon).", "r²SCAN single point with density of states (6 atoms, 120 k-points, 960-point k-mesh for the density of states): 43 s on 4 vCPUs (Intel Xeon).", "r²SCAN+SOC single point with density of states (6 atoms, 120 k-points, 960-point k-mesh for the density of states): 24 s on 16 vCPUs (Intel Xeon).", "Together these used 31 vCPU-minutes."]}}